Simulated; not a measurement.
{"fragment": "Mo(CH2CHCHCH2)3", "formula": "MoC12H18", "covered_by": "H*, 20 in the cell, or 11.4 a nm²", "face": "Mo(110)", "about": "Part of a network of reactions for the thermal atomic layer deposition of Mo on itself. The slab was cut from the crystal at rev-vdW-DF2's lattice (a = 3.149 Å), and is 6.7 Å thick, with its lowest 50% of atoms held. In rev-vdW-DF2's tests of this slab with Cl, CO and an adatom, a finer k-mesh than the energies' moved an energy of adsorption by up to 0.03 eV (1.5%), a wider cell (where the site was the same) by 0.02 eV (0.8%), and more held layers by 0.02 eV (0.9%), where the percentages are of those energies' mean size. ", "method": "Plane-wave PAW DFT in our DFT code. rev-vdW-DF2 made the structures and vibrations, from starts that learned potentials proposed, and r²SCAN+rVV10, optB88-vdW and RPBE are single points on those structures. optB88-vdW is close kin to rev-vdW-DF2, so their agreement shows little. RPBE has no dispersion, so it binds large fragments too weakly, to the slab and to each other. A star marks what is adsorbed. Energies are electronic, with no zero-point energy unless they say so. PET-MAD ran with D3 dispersion. The slab is Mo100, with its lowest 50 atoms held, in a cell of 1.75 nm² by 27.5 Å, with a dipole correction. Its k-mesh is 2×2 shifted for structures and 3×3 for energies, which are extrapolated from a Gaussian smearing of 0.2 eV. Each energy had a search for lower electronic states. rev-vdW-DF2's also tested for a magnet, and the other methods have spin only where it found one. In a bond or a structure the slab's atoms are marked (s) and the layer's (l), and z is from the slab's highest atom under the layer alone. Atoms count as bonded within 1.22 times the sum of their covalent radii plus 0.1 Å, and hollows of different stacking aren't told apart. Wavenumbers are with the slab held still, so by the reduced mass the stretch of a bond to one of its atoms is too low, by up to about half where that atom is much the lighter. The layer is held still too, so the stretch of a heavy atom's bond to one of its light atoms can be several times too low. The layer's copies are spectators, and whatever the equation names is added to them. Every structure has that same count, which stay whole on the slab but are arranged anew, and its energy is taken against the layer alone, as its own search arranged it, which needn't be the lowest way. What is added can squeeze the spectators into the rest of a small cell, which can cost more than on a wide face at this coverage. Only a metal atom that is added, bare or in a complex, may bond to spectators, and not if one of its ligands is their like. Any other bond to one counts as another species, and so as another step. Whether such a layer would form, or last at a process's temperature, isn't tested here.", "the_layer_alone_in_rev-vdW-DF2": {"copies_by_their_bonds": {"H to 3 Mo": 20}}, "known_errors": ["Against 9 binding energies of H, O and small molecules on Ru, Rh and Ir, derived from measurements, the mean absolute error was 0.33 eV (29% of the mean size) in rev-vdW-DF2, 0.49 (43%) in r²SCAN+rVV10, 0.33 (29%) in optB88-vdW and 0.29 (25%) in RPBE. In rev-vdW-DF2, all of them were too strong. RPBE's error is mostly that of NH₃ and two alkanes, which it binds too weakly or not at all. In rev-vdW-DF2, 7 differences between them of over 0.2 eV (0.61 on average) were 25% off, and 100% had the right sign. So rev-vdW-DF2 missed our pass mark (0.2 eV and 25%, with differences under 50% off and 85% right in sign). Trends between faces are barely tested. No measured case had a halogen, a precursor or a large ligand, or was on Mo or a compound.", "In all 26 whole reactions that were checked against tabulated enthalpies (of metal halides, carbonyls and RuO₄), all four methods put the way from the gaseous precursor to the film too far uphill, by a mean 1.6 to 1.9 eV a molecule (47% to 57% of the mean size). Their spread doesn't show this error, and how it's shared among the steps is unknown.", "That check is of clean faces. Among spectators only two values were checked, water's binding among O on Ru and CO's barrier to burning among O on Rh (with 0.44 of a layer, against the measured 0.5), and the mean absolute error was 0.18 eV (20% of the mean size) in rev-vdW-DF2, 0.33 (37%) in r²SCAN+rVV10, 0.18 (21%) in optB88-vdW and 0.27 (30%) in RPBE. These are too few for a pass.", "A lower arrangement may exist. A fragment that is no step's reactant has seldom had such a start.", "Of 161 random states and tops on covered faces, a search twice as long from another seed found one lower by over 0.1 eV for 29 (18%), by 1.12 eV at most, and only a higher one for 25. It found one for 1 of the 2 that had none.", "In 14 random cases with no spin in the narrower cells, VASP's r²SCAN+rVV10 gave the saddles' heights over their two ends within 0.008 eV of this program's on average (1.0% of their mean size), and 0.04 eV at worst."], "search": "The learned potential PET-MAD relaxed 56 starts, and then 120 changes to the lowest. The starts brought the free molecule down onto the layer or into a hole in it, or took its poses from the clean face, so a lower form may lie behind a barrier. One more had DFT's state on the clean face, held while the spectators settled. Another learned potential relaxed the lowest again. DFT relaxed 5 of the proposed structures. The given state is from one that was taken from the path of a step.", "reaction": "Mo(CH2CHCHCH2)3(g) → Mo(CH2CHCHCH2)3*", "its_energy_eV": {"covered": {"rev-vdW-DF2": -3.19, "r²SCAN+rVV10": -3.74, "optB88-vdW": -2.72, "RPBE": 0.12, "range": "3.86 eV, 158% of their mean size (1.02 eV without RPBE)", "signs": "differ, but only by RPBE's"}, "clean": {"rev-vdW-DF2": -6.94, "r²SCAN+rVV10": -7.72, "optB88-vdW": -6.38, "RPBE": -3.65}}, "rise_from_the_clean_face_eV": {"rev-vdW-DF2": 3.75, "r²SCAN+rVV10": 3.98, "optB88-vdW": 3.66, "RPBE": 3.77, "range": "0.32 eV, 8% of their mean size (0.32 eV without RPBE)", "signs": "agree"}, "entrance": "PET-MAD pressed the molecule through the layer onto the slab and lifted it off in several ways, and DFT relaxed only the highest point of the lowest one or two, with the height of its centre held and springs that keep its bonds from stretching far, which can raise it. A point whose layer then moved by over 0.8 Å is passed over, so the easiest way in may be lower. It lay 2.2 Å from the slab, and at -0.71 eV against the free molecule in rev-vdW-DF2. So no clear barrier over the gas was seen, but the potential may hide one further in.", "in_rev-vdW-DF2": {"bonded": "Mo to 4 Mo; C to 2 Mo (×2); H to 1 Mo (×3); C to 1 Mo (×5); C to 3 Mo (×3)", "bonded_on_the_clean_face": "Mo to 4 Mo; C to 3 Mo (×5); H to 1 Mo (×6); C to 1 Mo (×5); C to 2 Mo", "bonds_to_the_slab_Å": {"Mo1–Mo(s)": [2.45, 2.55, 2.9, 3.01], "C2–Mo(s)": [2.36, 2.39], "H3–Mo(s)": [2.16], "C5–Mo(s)": [2.21], "C7–Mo(s)": [2.39, 2.42, 2.67], "H8–Mo(s)": [2.06], "C9–Mo(s)": [2.43], "C12–Mo(s)": [2.34, 2.39, 2.42], "H13–Mo(s)": [2.07], "C15–Mo(s)": [2.46], "C22–Mo(s)": [2.44], "C25–Mo(s)": [2.49, 2.55], "C27–Mo(s)": [2.22], "C29–Mo(s)": [2.29, 2.51, 2.66]}, "own_bonds_Å": {"C2–C5": 1.46, "C5–C7": 1.45, "Mo1–C9": 2.31, "C7–C9": 1.49, "Mo1–C15": 2.38, "C12–C15": 1.5, "Mo1–C17": 2.21, "C15–C17": 1.45, "Mo1–C19": 2.34, "C17–C19": 1.41, "Mo1–C22": 2.37, "C22–C25": 1.47, "C25–C27": 1.43, "C27–C29": 1.45}, "bader_charge_e": -2.13, "bader_charges_e": {"Mo1": 0.74, "C2": -0.36, "C5": -0.14, "C7": -0.29, "C9": -0.35, "C12": -0.44, "C15": -0.21, "C17": -0.16, "C19": -0.21, "C22": -0.31, "C25": -0.19, "C27": -0.15, "C29": -0.36}, "work_function_eV": {"the_layer_alone": 4.84, "with_it": 3.83}, "wavenumbers_cm-1": "93 107 144 161 165 180 188 190 211 222 238 251 262 273 287 303 322 329 337 343 354 371 390 421 456 458 488 534 541 568 605 622 640 669 673 676 777 780 795 819 850 871 902 909 941 959 970 974 1001 1003 1035 1039 1073 1075 1095 1101 1113 1122 1137 1139 1163 1202 1209 1246 1250 1286 1326 1336 1350 1352 1361 1370 1373 1394 1458 2536 2537 2659 2689 2764 2853 2867 2897 2905 2940 2955 2983 3015 3018 3028 3056 3057 3108", "to_the_nearest_spectators_Å": ["H8–H(l) 1.93", "H21–H(l) 2.00", "H13–H(l) 2.17"], "structure_Å": "Mo1 0.00 0.00 2.01; C2 -2.73 -5.48 1.90; H3 -1.89 -6.20 2.10; H4 -3.65 -5.88 2.34; C5 -2.46 -4.10 2.30; H6 -3.17 -3.60 2.96; C7 -1.26 -3.38 1.92; H8 -0.32 -4.00 2.00; C9 -1.05 -2.01 2.47; H10 -1.96 -1.67 2.99; H11 -0.21 -2.07 3.20; C12 2.55 2.20 1.77; H13 2.86 3.27 2.01; H14 3.38 1.58 2.19; C15 1.27 1.95 2.52; H16 0.70 2.87 2.70; C17 1.19 0.98 3.59; H18 0.53 1.23 4.43; C19 1.77 -0.30 3.51; H20 1.60 -1.00 4.33; H21 2.69 -0.47 2.95; C22 -1.89 1.32 2.56; H23 -1.27 2.06 3.07; H24 -2.10 0.44 3.21; C25 -3.14 1.95 2.11; H26 -3.13 3.05 2.17; C27 -4.44 1.37 2.30; H28 -4.54 0.44 2.87; C29 -5.63 2.11 1.89; H30 -5.60 3.21 2.12; H31 -6.58 1.70 2.28; Mo(s) -1.81 1.25 0.13; Mo(s) -0.92 -1.43 0.11; Mo(s) 1.00 1.27 0.17; Mo(s) 1.81 -1.33 0.01; Mo(s) -1.78 -6.50 -0.04; Mo(s) -2.73 -3.94 0.11; Mo(s) 0.06 -3.96 -0.03; Mo(s) 3.67 1.26 -0.05; Mo(s) 2.75 3.82 0.02; Mo(s) -4.52 1.23 0.09; Mo(s) -5.48 3.74 -0.01; Mo(s) -7.25 1.25 -0.04; H(l) -0.27 -5.65 1.01; H(l) 3.28 -0.43 1.04; H(l) 1.61 4.80 1.11"}, "doubts": ["Some of these results are doubtful; see the notes after them."], "notes_on_the_results": {"doubts": ["In rev-vdW-DF2 1 of 7 starts of Mo(CH2CHCHCH2)3* on the clean face didn't stay as they were. The lowest of those became Mo(CH2CHCHCH2)2(CH2CHCHCH)* + H*, 3.44 eV above the given state, which may be short-lived."]}, "run_times": ["a search for a fragment's layers with the learned potential PET-MAD (142 atoms): 2,122 s on 16 vCPUs (AMD EPYC).", "anneals by molecular dynamics, and relaxations with a learned potential, and not DFT (120 atoms): 104 s on one shared H100.", "relaxations with a learned potential, and not DFT, 2 runs (120 to 151 atoms): 1 s each on one shared H100.", "rev-vdW-DF2 relaxation of a slab in our DFT code, 9 runs (120 to 151 atoms): 72 to 2,963 s each on 16 vCPUs (AMD EPYC, Intel Xeon).", "rev-vdW-DF2 single point on a slab in our DFT code, with a search for lower electronic states, 3 runs (120 atoms): 57 to 734 s each on 16 vCPUs (AMD EPYC).", "a search for a fragment's poses with the learned potential PET-MAD (131 atoms): 1,728 s on 16 vCPUs (Intel Xeon).", "a search for a fragment's poses among spectators with the learned potential PET-MAD (151 atoms): 2,102 s on 16 vCPUs (Intel Xeon).", "a search for spectators' places around a held fragment with the learned potential PET-MAD (151 atoms): 201 s on 16 vCPUs (Intel Xeon).", "r²SCAN+rVV10 single point on a slab in our DFT code, with a search for lower electronic states, 3 runs (120 to 151 atoms): 262 to 864 s each on 16 vCPUs (AMD EPYC, Intel Xeon).", "optB88-vdW single point on a slab in our DFT code, with a search for lower electronic states, 3 runs (120 to 151 atoms): 132 to 381 s each on 16 vCPUs (AMD EPYC, Intel Xeon).", "RPBE single point on a slab in our DFT code, with a search for lower electronic states, 3 runs (120 to 151 atoms): 77 to 145 s each on 16 vCPUs (AMD EPYC, Intel Xeon).", "a run of our DFT code that needed more memory, 2 runs (151 atoms): 239 to 451 s each on 16 vCPUs (AMD EPYC, Intel Xeon).", "rev-vdW-DF2 single point on a slab in our DFT code, with a search for lower electronic states, 2 runs (151 atoms): 397 to 760 s each on 32 vCPUs (AMD EPYC, Intel Xeon).", "rev-vdW-DF2 force constants of an adsorbate by finite differences in our DFT code, 6 runs (151 atoms): 1,224 to 5,232 s each on 16 vCPUs (AMD EPYC, Intel Xeon).", "rev-vdW-DF2 relaxation with a molecule's height held in our DFT code, with the learned potential PET-MAD choosing the steps, 2 runs (151 atoms): 452 to 1,384 s each on 16 vCPUs (AMD EPYC, Intel Xeon)."]}